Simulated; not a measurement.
{"formula": "InGa2", "space_group": "Cmmm", "property": "relaxed structure and formation energy", "method": {"name": "r²SCAN", "program": "dft", "known_error": "On alloys and other crystals with few anions or none in our tests, it missed measured formation enthalpies by 0.05 eV per atom and volumes by 1.5% on average. Its competing phases and elements may have used any of our builds. Put on one zero, their energies agreed within 0.13 meV per atom in nine of ten, but about one magnetic run in fifty ended in another state."}, "notes": ["A learned potential took the relaxation's first steps, and DFT finished it. No distortion of lower symmetry was looked for, except any that an order of spins or orbitals brings, so the crystal may be unstable against one.", "The hull is built from a list of measured and predicted phases of these elements, in the same method. Most of those were relaxed by a learned potential and then loosely by DFT, which in a few left the potential's cell as it was.", "The states at the Fermi level are averaged over about 0.1 eV.", "A label such as Ga1 counts that element's sites, in the structure's order.", "The formation energy is relative to tetragonal In and α-Ga."], "values": {"formation_energy_eV_per_atom": 0.118, "energy_above_hull_meV_per_atom": 118, "cohesive_energy_eV_per_atom": 2.57, "band_gap_eV": 0.0, "states_at_fermi_level_per_eV_per_atom": 0.39, "unenhanced_sommerfeld_coefficient_mJ_per_K2_per_mol_of_atoms": 0.92, "density_g_per_cm3": 6.75, "volume_Å3_per_atom": 20.85, "magnetic_order": "none", "dimensions_of_bonding": 3, "is_polar": false, "nearest_neighbours_Å": {"Ga–Ga": 2.75, "In–Ga": 3.0}, "neighbours": {"In": "10 Ga at 3.00 to 3.25 Å and 2 In at 3.17 Å [cuboctahedron]", "Ga1": "8 Ga (4 at 2.75 and 4 at 3.11 Å) and 4 In at 3.25 Å [cuboctahedron]", "Ga2": "4 In at 3.00 Å and 8 Ga (4 at 3.03 and 4 at 3.11 Å) [cuboctahedron]", "Ga3": "4 Ga (2 at 2.75 and 2 at 3.03 Å) and 6 In (4 at 3.13 and 2 at 3.16 Å)"}, "lowest_mixture_of_other_formulas": [{"formula": "Ga", "share_of_atoms": 0.667}, {"formula": "In", "share_of_atoms": 0.333}], "energy_above_that_mixture_meV_per_atom": 118}, "structure": {"cell": {"a": 4.749, "b": 13.093, "c": 4.024}, "sites": [["In", "4i", 0, 0.33, 0], ["Ga", "2a", 0, 0, 0], ["Ga", "2c", 0.5, 0, 0.5], ["Ga", "4j", 0, 0.1436, 0.5]], "relaxed_in": "r²SCAN", "before_relaxation": {"source": "a calculated one from the Alexandria database", "space_group": "Cmmm", "cell": {"a": 4.949, "b": 12.632, "c": 4.169}, "sites": [["In", "4i", 0, 0.3325, 0], ["Ga", "2a", 0, 0, 0], ["Ga", "2c", 0.5, 0, 0.5], ["Ga", "4j", 0, 0.1504, 0.5]]}}, "notes_on_the_results": {"notes": ["Another structure of this formula, one from Alexandria in space group C2/m, lies 56 meV per atom below the crystal. That structure has a formation energy of 0.062 eV per atom and 21.0 Å³ per atom, and is listed with 6 atoms in its primitive cell. On its own mesh of k-points, that structure's gap is zero in r²SCAN.", "No moments survive from a start with parallel spins."]}, "run_times": {"relaxation_and_ground_state": ["The learned potential PET-MAD, first guess at the structure, which DFT may not use (6 atoms): 11 s on 4 vCPUs (Intel Xeon).", "r²SCAN single point, 3 runs (6 atoms): from 10 s (240 k-points, light settings) to 17 s (240 k-points, spin-polarised, light settings) on 4 vCPUs (Intel Xeon), summing to 39 s.", "r²SCAN relaxation, 2 runs (6 atoms, 336 k-points): 22 s (4 steps) and 33 s (10 steps) on 4 vCPUs (Intel Xeon).", "r²SCAN relaxation (6 atoms, 768 k-points, 10 steps): 20 s on 16 vCPUs (Intel Xeon).", "r²SCAN single point with band energies (6 atoms, 336 k-points, bands at 289 k-points): 10 s on 16 vCPUs (Intel Xeon).", "Together these used 15 vCPU-minutes."]}}